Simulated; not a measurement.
{"formula": "Cr2O3", "space_group": "R-3c", "property": "relaxed structure and ground state", "method": {"name": "PBE", "program": "dft", "in_general": "The crystal is relaxed with density functional theory in a plane-wave PAW code, using PBE, a GGA functional, with spin. DFT starts from a learned potential's guess (PET-MAD or PET-OMat) where that lies near the starting structure, and from the starting structure too where the guess goes far. A few collinear magnetic orders are tried wherever a moment survives, and the relaxation keeps the starting symmetry unless such an order lowers it. All this is at 0 K, for perfectly ordered crystals, without zero-point energy, spin–orbit coupling, a Hubbard U or long-range dispersion forces."}, "structure": {"cell": {"a": 4.938, "c": 13.807}, "sites": [["Cr", "12c", 0, 0, 0.1547], ["O", "18e", 0.3115, 0, 0.25]], "relaxed_in": "PBE", "starting_structure": "a measured one from the Crystallography Open Database", "before_relaxation": {"space_group": "R-3c", "cell": {"a": 4.957, "c": 13.592}, "sites": [["Cr", "12c", 0, 0, 0.1525], ["O", "18e", 0.3057, 0, 0.25]]}}, "values": {"volume_Å3_per_atom": 9.72, "density_g_per_cm3": 5.19, "formation_energy_eV_per_atom": -1.975, "band_gap_eV": 1.6, "least_direct_gap_eV": 1.63, "magnetic_order": "antiferromagnetic", "net_spin_moment_μB_per_formula_unit": 0.0, "largest_atomic_spin_moment_μB": 2.22}, "measured": ["Measured at an unlisted temperature: a = 4.957 Å and c = 13.592 Å (Sawada, Materials Research Bulletin, 1994; COD 9015000). The relaxed volume is 0.8% larger. In the measured cell, the relaxed fractional coordinates put every atom within 0.03 Å of its measured place."], "notes_on_the_results": {"notes": ["Relaxed Cr₂O₃: space group R-3c, 10 atoms in the primitive cell, 9.72 Å³ per atom, 5.19 g/cm³", "Neighbours: Cr has 6 O (3 at 1.97 and 3 at 2.02 Å) [CrO₆ octahedron, angles 82 to 97°]. O has 4 Cr (2 at 1.97 and 2 at 2.02 Å). The shortest Cr–Cr distance is 2.63 Å.", "Formation energy: −1.975 eV per atom, from antiferromagnetic bcc Cr (space group Im-3m) and O₂ molecules.", "Magnetism: antiferromagnetic, with no net moment. Spins are opposed in all of the Cr–Cr pairs at 2.63 Å and in all at 2.87 Å. The spins form alternating (012) layers, 1.4 to 2.2 Å apart. The moments within atomic spheres, whose radii are about 0.4 of each atom's shortest bond and so grow with it, are Cr ±2.22 μB.", "This is the lowest state found from 12 collinear starts. On the structure relaxed from parallel spins, rougher runs with fewer k-points give the states these energies in meV per Cr, by the share of Cr–Cr pairs that are opposed: this order (all at 2.72 Å, all at 2.94 Å and none at 3.68 Å), −90; all at 2.72 Å, 2/3 at 2.94 Å and 1/3 at 3.68 Å, −61; all at 2.72 Å, half at 2.94 Å and half at 3.68 Å, −46; none at 2.72 Å, all at 2.94 Å and all at 3.68 Å, −38; parallel, 0. With each relaxed and with the full k-points, this state lies 124 meV per Cr below parallel spins. The list leaves out further states, from −32 up.", "Band gap (PBE): 1.60 eV, indirect, from a point near k = (0.21, 0.21, 0) to a point near k = (0, 0.35, 0.66). The least direct gap is 1.63 eV, at a point near k = (0, 0.36, 0.78). Here k is in the reciprocal axes of the conventional cell."]}, "run_times": {"this_calculation": ["PBE single point, 17 runs: from 1 s (10 atoms, 5×5×5 k-mesh, light settings) to 16 s (10 atoms, 432 k-points, spin-polarised) on 4 vCPUs, summing to 2.1 min.", "PBE relaxation, 2 runs (10 atoms, spin-polarised): 25 s (6×6×6 k-mesh, 7 steps) and 30 s (108 k-points, 6 steps) on 4 vCPUs.", "PBE relaxation (20 atoms, 48 k-points, spin-polarised, 7 steps): 48 s on 16 vCPUs (Intel Xeon).", "PBE single point with band energies, 2 runs (10 atoms, 432 k-points, spin-polarised): 18 s (bands at 55 k-points) and 40 s (bands at 92 k-points) on 4 vCPUs.", "Together these used 29 vCPU-minutes."]}}